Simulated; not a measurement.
{"formula": "Mg3Co2Si", "space_group": "Fd-3m", "property": "orbital make-up of the electronic states", "method": {"name": "r²SCAN, with Löwdin's projections of the states", "program": "our DFT code", "known_error": "In our tests on 61 crystals, our DFT code and VASP agreed within 0.05 eV on a centre and 1 point on a share nine times in ten, but another choice of orbitals often changes a share by 10 to 60% of itself, and typically moves a centre by 0.1 eV, or by 0.3 for an early metal's d and 0.7 for a metal's p."}, "notes": ["Our DFT code projects the states on free atoms' orbitals, made orthogonal by Löwdin's method, and our own script averages over energy, so counts and shares are approximate.", "A shell's centre is the mean energy of the middle 80% of its filled states, over all its element's atoms, and its marks are the means around their 10% and 90% points. Its count includes its share of the bonds, so a formally empty shell has one too.", "Energies are from the Fermi level, and states are counted down to −12 eV, or −17 for Si 3p. A shell may have gaps between its marks, so its centre is a mean and needn't be a level. Weight in a distant band can pull a mark far out, and the centre too.", "Densities of states are of both spins, and are converged to about 5%, except beside narrow peaks and in dips. Those at the Fermi level are averaged over about 0.1 eV, so beside a steep edge they take in its tail.", "The rest of the states lies in shells that aren't named, such as most elements' outer s, or in no orbital, as between the atoms. Most metals' empty p shells aren't projected on, so their neighbours' counts and shares take in part of that weight.", "The remaining notes are on the crystal's structure and ground state.", "r²SCAN puts the magnetic metals Cr, Fe and Co too low in energy beside many of their compounds, so one that has been made can seem unstable, most of all where that element is among its competing phases.", "r²SCAN can give a metal moments that are too large, or that the real one lacks, and can choose the wrong order."], "values": {"filled_shells": {"Co 3d": {"electrons_per_atom": 8.1, "centre_eV": -1.89, "lower_mark_eV": -3.8, "upper_mark_eV": -0.6}, "Si 3p": {"electrons_per_atom": 3.6, "centre_eV": -4.08, "lower_mark_eV": -6.2, "upper_mark_eV": -1.1}}, "states_at_the_fermi_level_per_eV_per_atom": 0.47, "mean_states_per_eV_per_atom_in_ranges_from_the_fermi_level": {"−1.5 to 0 eV": 0.96, "−0.3 to 0 eV": 0.3, "0 to 0.3 eV": 0.47, "0 to 1.5 eV": 0.42}, "shares_at_the_fermi_level_percent": {"Co 3d": 66, "Si 3p": 7, "the rest": 26}, "states_at_the_fermi_level_per_eV_per_atom_of_its_element": {"Co 3d": 0.93, "Si 3p": 0.21}}, "structure": {"origin_choice": 2, "cell": {"a": 11.257}, "sites": [["Mg", "48f", 0.4277, 0.125, 0.125], ["Co", "32e", 0.2034, 0.2034, 0.2034], ["Si", "16c", 0, 0, 0]], "relaxed_in": "r²SCAN", "starting_structure": "a guess, made by putting other elements into another crystal's structure, and relaxing or resizing it with learned potentials"}, "ground_state": {"method": "r²SCAN", "program": "our DFT code", "energy_above_hull_meV_per_atom": 11, "magnetic_order": "antiferromagnetic"}, "notes_on_the_results": {"notes": ["Within 1.5 eV of the Fermi level the density of states, per eV and atom and averaged over about 0.1 eV, is highest (1.52) at −0.90 eV. It stays above half of that from −1.13 to −0.38 eV. Within 1.5 eV of the Fermi level it is lowest (0.23) at +1.00 eV."]}, "run_times": {"this_property": ["Our DFT code, r²SCAN single point with density of states (24 atoms, 6×6×6 k-mesh, 10×10×10 k-mesh for the density of states, spin-polarised): 80 s on 16 vCPUs (AMD EPYC)."]}}